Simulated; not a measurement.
{"series": "Crystals of Ga with 2 ligands bound by 1 C, 1 ligand bound by 2 N and 1 O", "what_changes": "the ligands, or the crystal's form", "about": "These values are gathered from the members' own records, and the series may have further members that aren't given here. A pair of members is compared in the methods that have both. The methods disagree on it if two put it in opposite orders, each by more than any stated margin, and it's otherwise too close to tell if one is within that margin. Signs are counted likewise. A percentage is null where the mean size is within the margin. Agreement between methods doesn't show that they're right.", "quantities": [{"quantity": "the static energy of sublimation, in kJ/mol", "methods_and_checks": ["Plane-wave PAW DFT in VASP 6.6.1, at 520 eV, without spin–orbit coupling. rev-vdW-DF2 relaxed the crystal, with its cell and in its starting symmetry unless a mode at Γ proved clearly unstable, and the free molecule. r²SCAN-D4, r²SCAN+rVV10 and, in all but the dearest crystals, PBE0-D4 are single points on those structures. The compound is taken to stay this crystal and to evaporate whole: melting, other crystal forms, the loss of a ligand and decomposition weren't calculated, so a value doesn't show that it can be sublimed. In a check against measurements, rev-vdW-DF2 met our marks for enthalpies and temperatures, but missed our mark for changes between like compounds. They're mostly halides, carbonyls, cyclopentadienyls and β-diketonates, with no amide or alkoxide. Some vibrations, single points and gases' shapes were redone after its first scores. On 69 measured crystals the enthalpy's mean error was 13% in rev-vdW-DF2, 13% in r²SCAN-D4, 19% in r²SCAN+rVV10 and 11% in PBE0-D4, with biases of +8%, +3%, +17% and +3%. Part of that is the measurements', as two of one compound differ by 13% on average, in the 39 that have several. In rev-vdW-DF2 the change between 92 like pairs was off by 14 kJ/mol (81% of its mean size), with the right sign in 40 of the 53 changes of 10 kJ/mol or more. On 29, the kelvins at which a measured pressure is reached were off by 8%, 12%, 8% and 12%, in that order of methods, and the pressures by a mean 1.0, 1.6, 1.0 and 1.7 powers of ten. For the 16 metal-organics, hypothetical packings included, log10 of the calculated pressure over the measured one averaged +1.2, +1.9, +0.1 and +2.4, and 9 M(acac)3's entropies of sublimation were 12 to 20% too high, which r²SCAN+rVV10's high enthalpies offset. Hypothetical packings were off by 24% in 25 enthalpies and 15% in 6 temperatures, in rev-vdW-DF2. The worst temperature, ZrBr4's, was off by -44%."], "members": [{"member": "Ga(C11H13N2O)(Me)2 (C11H13N2O is CC([O-])=CC(C)=NCc1ccccn1; Me is [CH3-]) in Pnma, hypothetical, packed as its analogue in COD 7035366", "rev-vdW-DF2": 111.1, "r²SCAN-D4": 106.9, "r²SCAN+rVV10": 115.4, "PBE0-D4": 106.6}, {"member": "Ga(C9H11F6N2O)(Me)2 (C9H11F6N2O is CN(C)CCN=C(C=C([O-])C(F)(F)F)C(F)(F)F; Me is [CH3-]) in P2_1/c, hypothetical, packed as its analogue in COD 4314281", "rev-vdW-DF2": 106.6, "r²SCAN-D4": 102.1, "r²SCAN+rVV10": 118.9, "PBE0-D4": 93.0}], "agreement": {"margin": 2.0, "all methods": {"on_each_member's_sign": {"agree": 2, "disagree": 0}, "on_each_pair's_order": {"agree": 0, "disagree": 1}}, "r²SCAN-D4 against rev-vdW-DF2": {"on_each_member's_sign": {"agree": 2, "disagree": 0}, "on_each_pair's_order": {"agree": 1, "disagree": 0}, "mean_difference": -4.35, "mean_absolute_difference_as_percent_of_the_mean_size": 4.0, "mean_absolute_difference_in_changes_between_members_as_percent_of_their_mean_size": 6.7}, "r²SCAN+rVV10 against rev-vdW-DF2": {"on_each_member's_sign": {"agree": 2, "disagree": 0}, "on_each_pair's_order": {"agree": 0, "disagree": 1}, "mean_difference": 8.3, "mean_absolute_difference_as_percent_of_the_mean_size": 7.6, "mean_absolute_difference_in_changes_between_members_as_percent_of_their_mean_size": 177.8}, "PBE0-D4 against rev-vdW-DF2": {"on_each_member's_sign": {"agree": 2, "disagree": 0}, "on_each_pair's_order": {"agree": 1, "disagree": 0}, "mean_difference": -9.05, "mean_absolute_difference_as_percent_of_the_mean_size": 8.3, "mean_absolute_difference_in_changes_between_members_as_percent_of_their_mean_size": 202.2}}}]}